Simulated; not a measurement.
{"formula": "Zn3B7O13Cl", "space_group": "F-43c", "property": "effective masses", "method": {"name": "r²SCAN without spin–orbit coupling or phonons, as the bare bands' conductivity masses, averaged over each edge's carriers at 300 K", "program": "The DFT code and BoltzTraP2 26.3.1", "known_error": "We have no test on bands as narrow as its holes', whose masses depend strongly on the functional, and whose real carriers often hop as small polarons, while in our tests the electrons' masses of 12 semiconductors were 8% off HSE06's."}, "notes": ["The distance to the next band is the least at one k-point, among the states within 0.1 eV of the edge.", "The remaining notes are on the crystal's structure and ground state.", "The gap in r²SCAN is typically 20 to 30% too narrow, by our tests."], "caution": "Some of these results are doubtful; see the notes after them.", "structure": {"cell": {"a": 12.034}, "sites": [["Zn", "24c", 0, 0.25, 0.25], ["B", "24d", 0.25, 0, 0], ["B", "32e", 0.0806, 0.0806, 0.0806], ["O", "8a", 0, 0, 0], ["O", "96h", 0.0193, 0.0979, 0.1805], ["Cl", "8b", 0.25, 0.25, 0.25]], "relaxed_in": "r²SCAN", "starting_structure": "a calculated one from the Materials Cloud three-dimensional crystals database, as copied in the data set Massive Atomic Diversity"}, "values": {"electron_mass_mₑ": 0.6, "electron_density_of_states_mass_mₑ": 0.59, "effective_density_of_conduction_states_at_300_K_per_cm3": 1.1e+19, "conduction_bottom_at": "Γ", "distance_to_the_next_conduction_band_eV": 0.53, "hole_mass_mₑ": 5.6, "hole_density_of_states_mass_mₑ": 10, "effective_density_of_valence_states_at_300_K_per_cm3": 8.3e+20, "valence_top_at": "Γ", "distance_to_the_next_valence_band_eV": 0.0}, "ground_state": {"method": "r²SCAN", "program": "dft", "energy_above_hull_meV_per_atom": 16, "magnetic_order": "none"}, "notes_on_the_results": {"notes": ["Three bands meet at the valence top, to within 5 meV.", "HSE06 puts the valence top at X, so the holes' masses may differ from these.", "The remaining notes are on the crystal's structure and ground state.", "The crystal lies 16 meV per atom above another structure of this formula, one from the Materials Project in space group R3c."]}, "run_times": {"this_property": ["r²SCAN single point with band energies, 5 runs (48 atoms, 3×3×3 k-mesh): from 9 s (bands at 10 k-points) to 3.1 min (bands at 320 k-points) on 16 vCPUs (AMD EPYC), summing to 6.8 min.", "BoltzTraP2, band interpolation and Boltzmann transport (48 atoms, 15 bands, 96 irreducible k-points): 4 s on 4 vCPUs (AMD EPYC).", "Together these used 1.8 vCPU-hours."]}}